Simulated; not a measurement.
{"formula": "V3Ni5", "space_group": "Cmmm", "property": "relaxed structure and formation energy", "method": {"name": "r²SCAN", "program": "dft", "known_error": "On magnetic metals in our tests, it missed measured formation enthalpies by 0.08 eV per atom and volumes by 2% on average. Its competing phases and elements may have used any of our builds. Put on one zero, their energies agreed within 0.13 meV per atom in nine of ten, but about one magnetic run in fifty ended in another state."}, "notes": ["A learned potential took the relaxation's first steps, and DFT finished it. No distortion of lower symmetry was looked for, except any that an order of spins or orbitals brings, so the crystal may be unstable against one.", "The hull is built from a list of measured and predicted phases of these elements, in the same method. Most of those were relaxed by a learned potential and then loosely by DFT, which in a few left the potential's cell as it was.", "In our tests the cohesive energies of 22 transition metals missed by 0.4 eV per atom on average, and a compound carries its elements' errors in proportion.", "The states at the Fermi level are averaged over about 0.1 eV.", "A label such as V1 counts that element's sites, in the structure's order.", "The formation energy is relative to bcc V and ferromagnetic fcc Ni.", "Our list of phases has no other structure of this formula, so none was compared.", "r²SCAN can give a metal moments that are too large, or that the real one lacks, and can choose the wrong order."], "values": {"formation_energy_eV_per_atom": -0.153, "energy_above_hull_meV_per_atom": 67, "cohesive_energy_eV_per_atom": 4.81, "band_gap_eV": 0.0, "states_at_fermi_level_per_eV_per_atom": 0.78, "unenhanced_sommerfeld_coefficient_mJ_per_K2_per_mol_of_atoms": 1.85, "density_g_per_cm3": 8.17, "volume_Å3_per_atom": 11.34, "magnetic_order": "antiferromagnetic", "kind_of_order_is_decided_in_this_method": true, "net_moment_μB_per_formula_unit": 0.0, "dimensions_of_bonding": 3, "is_polar": false, "nearest_neighbours_Å": {"V–Ni": 2.47, "Ni–Ni": 2.5}, "neighbours": {"V1": "8 Ni (4 at 2.52 and 4 at 2.56 Å) and 4 V at 2.53 Å [cuboctahedron]", "V2": "10 Ni at 2.47 to 2.60 Å and 2 V at 2.53 Å [cuboctahedron]", "Ni1": "4 V at 2.47 Å and 8 Ni (4 at 2.50 and 4 at 2.56 Å) [cuboctahedron]", "Ni2": "6 Ni (4 at 2.50 and 2 at 2.56 Å) and 6 V (4 at 2.51 and 2 at 2.56 Å) [cuboctahedron]", "Ni3": "6 Ni at 2.50 Å and 6 V (4 at 2.52 and 2 at 2.60 Å) [cuboctahedron]"}, "lowest_mixture_of_other_formulas": [{"formula": "VNi2", "space_group": "Immm", "share_of_atoms": 0.844, "formation_energy_eV_per_atom": -0.226, "structure_is_from": "the Materials Project"}, {"formula": "V3Ni2", "space_group": "P2/m", "share_of_atoms": 0.156, "formation_energy_eV_per_atom": -0.192, "structure_is_from": "the Materials Project"}], "energy_above_that_mixture_meV_per_atom": 67}, "structure": {"cell": {"a": 7.218, "b": 7.266, "c": 3.46}, "sites": [["V", "2a", 0, 0, 0], ["V", "4h", 0.2553, 0, 0.5], ["Ni", "2b", 0.5, 0, 0], ["Ni", "4e", 0.25, 0.25, 0], ["Ni", "4j", 0, 0.2525, 0.5]], "relaxed_in": "r²SCAN", "before_relaxation": {"source": "a calculated one from the Alexandria database", "space_group": "Cmmm", "cell": {"a": 7.258, "b": 7.348, "c": 3.486}, "sites": [["V", "2a", 0, 0, 0], ["V", "4h", 0.2533, 0, 0.5], ["Ni", "2b", 0.5, 0, 0], ["Ni", "4e", 0.25, 0.25, 0], ["Ni", "4j", 0, 0.2536, 0.5]]}}, "run_times": {"relaxation_and_ground_state": ["The learned potential PET-OMat, first guess at the structure, which DFT may not use (8 atoms): 11 s on 4 vCPUs (AMD EPYC).", "r²SCAN single point, 14 runs (8 atoms): from 14 s (512 k-points, light settings) to 35 s (512 k-points, spin-polarised, light settings) on 4 vCPUs (Intel Xeon), summing to 5.4 min.", "r²SCAN single point, 6 runs (spin-polarised): from 14 s (16 atoms, 256 k-points, light settings) to 40 s (16 atoms, 500 k-points) on 16 vCPUs (Intel Xeon), summing to 2.4 min.", "r²SCAN relaxation, 4 runs: from 8 s (8 atoms, 400 k-points, 6 steps) to 59 s (8 atoms, 1,000 k-points, spin-polarised, 5 steps) on 16 vCPUs (Intel Xeon), summing to 2.1 min.", "r²SCAN single point with band energies (16 atoms, 500 k-points, bands at 228 k-points, spin-polarised): 87 s on 16 vCPUs (Intel Xeon).", "Together these used 2.0 vCPU-hours."]}}